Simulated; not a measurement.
{"formula": "CsPuF5", "space_group": "C2/c", "property": "magnetic ground state among collinear orders", "method": {"name": "r²SCAN+U (U = 1 eV on Pu)", "program": "dft", "known_error": "Our tests don't give its error for the magnetic order of a compound of Np or Pu, and it can choose the wrong order, or give one to a crystal that really has none."}, "notes": ["The moments are spins alone, and a site's is that within a sphere whose radius is about 0.4 of its atom's shortest bond.", "The values with spin–orbit coupling rest on a further run, with no atom moved and the spins started along c. All the others leave it out. A small change in an actinide's spin doesn't show that the coupling matters little.", "The moments on plutonium are the spins alone, without the orbital moment, which opposes the spin and is usually as large or larger. The real moments on plutonium, and their order, may be quite different, or they may vanish.", "With spin–orbit coupling a gap in r²SCAN+U is usually too narrow, so it needn't be nearer the real one than the gap without."], "caution": "Some of these results are doubtful; see the notes after them.", "structure": {"cell": {"a": 11.437, "b": 8.252, "c": 9.014, "beta": 118.83}, "sites": [["Cs", "4e", 0, 0.4721, 0.25], ["Pu", "4a", 0, 0, 0], ["F", "4e", 0, 0.0472, 0.25], ["F", "8f", 0.0093, 0.2567, 0.9808], ["F", "8f", 0.2087, 0.0239, 0.6187]], "relaxed_in": "r²SCAN+U (U = 1 eV on Pu)", "starting_structure": "a calculated one from the Alexandria database"}, "values": {"magnetic_order": "ferromagnetic", "kind_of_order_is_decided_in_this_method": false, "net_moment_μB_per_formula_unit": 4.0, "magnetisation_T": 0.25, "site_moments_μB": {"Pu": 3.45}, "with_spin_orbit": {"sizes_of_spin_moments_μB": {"Pu": 3.3}, "net_spin_moment_μB_per_formula_unit": 3.85}, "without_it_on_the_same_k_points": {"sizes_of_spin_moments_μB": {"Pu": 3.45}, "net_spin_moment_μB_per_formula_unit": 4.0}, "list_of_orders": [{"order": "spins opposed in none of the Pu–Pu pairs at 4.51 Å, half at 6.72 Å and half at 7.05 Å", "energy_meV_per_magnetic_atom": 0.0}, {"order": "parallel spins", "energy_meV_per_magnetic_atom": 0}, {"order": "spins opposed in none of the Pu–Pu pairs at 4.51 Å, all at 6.72 Å and all at 7.05 Å", "energy_meV_per_magnetic_atom": 0.0}, {"order": "spins opposed in half of the Pu–Pu pairs at 4.51 Å, half at 6.72 Å and none at 7.05 Å", "energy_meV_per_magnetic_atom": 0.3}, {"order": "spins opposed in all of the Pu–Pu pairs at 4.51 Å, none at 6.72 Å and all at 7.05 Å", "energy_meV_per_magnetic_atom": 0.6}]}, "ground_state": {"method": "r²SCAN+U", "program": "dft", "energy_above_hull_meV_per_atom": 84}, "notes_on_the_results": {"notes": ["By their coarse meshes of k-points, the list's energies can be several meV off.", "The lowest orders that were compared lie within 1 meV per magnetic atom of each other, so in this method the crystal would order only below about 10 K, if at all, unless other pairs of spins couple more strongly.", "The magnetic order is undecided, since the lowest states are too close to rank with confidence. One of them has opposed spins and no net moment, and the values are for another. The pairs that F bridges at over 140° are Pu–F–Pu at 4.51 Å (160°).", "This is the lowest state found from 12 collinear starts. The list's distances and energies, per Pu, are from rougher runs with fewer k-points, on the structure relaxed from parallel spins. With the full k-points, and relaxed only where that promised a gain, the best other state lies within 0.1 meV per Pu of it. In the rougher runs, an opposed order at +0.7 meV per Pu has a gap in r²SCAN+U that is 0.14 eV wider than parallel spins'. The list leaves out further states, from +0.3 up.", "The electrons with a U may settle in several states, and this is the lowest that a search found in this cell."]}}